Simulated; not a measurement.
{"series": "on α-cristobalite SiO₂(101) with 4.9 single silanols per nm²: CoL₂ binds at O–H and loses L as HL", "what_changes": "the ligand L", "about": "These values are gathered from the members' own records, and the series may have further members that aren't given here. A pair of members is compared in the methods that have both. The methods disagree on it if two put it in opposite orders, each by more than any stated margin, and it's otherwise too close to tell if one is within that margin. Signs are counted likewise. A percentage is null where the mean size is within the margin. Agreement between methods doesn't show that they're right.", "quantities": [{"quantity": "the barrier from the lowest earlier minimum on the surface to the saddle, in eV"}, {"quantity": "the largest rise on the whole way from the reactants to the products, any desorption included, in eV", "methods_and_checks": [{"for": ["Cp", "EtCp", "MeCp"], "about": "Plane-wave PAW DFT on slabs in the DFT code, with no zero-point terms. A learned potential proposed the structures, r²SCAN+rVV10 converged them, and any other method is a single point on those. This sort of step missed our check against measurements. Against 4 measured apparent activation energies, of silanes with silica's OH and of water with Al–CH₃, with zero-point terms added, r²SCAN+rVV10 was off by 0.27 eV on average (31% of their mean size), and too low in 2. On the same structures the error was 0.26 eV (30%) in HSE06-D3(BJ), 0.28 eV (33%) in rev-vdW-DF2, 0.48 eV (56%) in RPBE. Of 5 differences over 0.3 eV between those cases, r²SCAN+rVV10 had the right sign in 3, and was off by 0.45 eV (55%) on average. One reference was measured in supercritical CO₂, and one is our slope through two measured rates. No barrier of a metal precursor, or on a nitride, was checked. As a rough test of energies, one molecule's ligand exchanges in r²SCAN+rVV10 released this share of a whole cycle's measured heat, which includes the film's condensation: 72% for Al₂O₃. RPBE has no dispersion term, so can put a state that dispersion binds, as it does a large adsorbed molecule, far too high. The methods' agreement is therefore also counted without it. A value “on a cluster” is a hybrid's on the slab, corrected to the named method on a cluster that is cut from it, and so isn't independent of that hybrid's."}, {"for": ["acac", "iPr-amd"], "about": "Plane-wave PAW DFT on slabs in the DFT code, with no zero-point terms. A learned potential proposed the structures, r²SCAN+rVV10 converged them, and any other method is a single point on those. This sort of step missed our check against measurements. Against 4 measured apparent activation energies, of silanes with silica's OH and of water with Al–CH₃, with zero-point terms added, r²SCAN+rVV10 was off by 0.27 eV on average (31% of their mean size), and too low in 2. On the same structures the error was 0.26 eV (30%) in HSE06-D3(BJ), 0.28 eV (33%) in rev-vdW-DF2, 0.48 eV (56%) in RPBE. Of 5 differences over 0.3 eV between those cases, r²SCAN+rVV10 had the right sign in 3, and was off by 0.45 eV (55%) on average. One reference was measured in supercritical CO₂, and one is our slope through two measured rates. No barrier of a metal precursor, or on a nitride, was checked. As a rough test of energies, one molecule's ligand exchanges in r²SCAN+rVV10 released this share of a whole cycle's measured heat, which includes the film's condensation: 72% for Al₂O₃. RPBE has no dispersion term, so can put a state that dispersion binds, as it does a large adsorbed molecule, far too high. The methods' agreement is therefore also counted without it."}], "members": [{"member": "Cp", "note": "Its own record lists a doubt. Its path starts with a bond already parted, so its barrier may be only a later part's.", "r²SCAN+rVV10": 1.67, "HSE06-D3(BJ)": 1.18, "rev-vdW-DF2": 2.1, "RPBE": 1.64}, {"member": "EtCp", "note": "Its own record lists a doubt.", "r²SCAN+rVV10": 1.62, "HSE06-D3(BJ)": 1.28, "rev-vdW-DF2": 2.03, "RPBE": 2.02}, {"member": "MeCp", "note": "Its own record lists a doubt.", "r²SCAN+rVV10": 1.75, "HSE06-D3(BJ)": 1.37, "rev-vdW-DF2": 2.15, "RPBE": 1.48}, {"member": "acac", "note": "Its own record lists a doubt.", "r²SCAN+rVV10": 1.59, "HSE06-D3(BJ)": 1.49, "rev-vdW-DF2": 1.29, "RPBE": 1.01, "ωB97M-V": 1.64}, {"member": "iPr-amd", "note": "Its own record lists a doubt.", "r²SCAN+rVV10": 1.44, "HSE06-D3(BJ)": 1.39, "rev-vdW-DF2": 1.31, "RPBE": 1.1, "ωB97M-V": 1.45}], "agreement": {"margin": 0.03, "all methods but RPBE": {"on_each_member's_sign": {"agree": 5, "disagree": 0}, "on_each_pair's_order": {"agree": 2, "disagree": 6, "too_close_to_tell": 2}}, "all methods": {"on_each_member's_sign": {"agree": 5, "disagree": 0}, "on_each_pair's_order": {"agree": 0, "disagree": 9, "too_close_to_tell": 1}}, "HSE06-D3(BJ) against r²SCAN+rVV10": {"on_each_member's_sign": {"agree": 5, "disagree": 0}, "on_each_pair's_order": {"agree": 3, "disagree": 5, "too_close_to_tell": 2}, "mean_difference": -0.272, "mean_absolute_difference_as_percent_of_the_mean_size": 16.9, "mean_absolute_difference_in_changes_between_members_as_percent_of_their_mean_size": 165.7}, "rev-vdW-DF2 against r²SCAN+rVV10": {"on_each_member's_sign": {"agree": 5, "disagree": 0}, "on_each_pair's_order": {"agree": 8, "disagree": 0, "too_close_to_tell": 2}, "mean_difference": 0.162, "mean_absolute_difference_as_percent_of_the_mean_size": 20.7, "mean_absolute_difference_in_changes_between_members_as_percent_of_their_mean_size": 285.7}, "ωB97M-V against r²SCAN+rVV10": {"on_each_member's_sign": {"agree": 2, "disagree": 0}, "on_each_pair's_order": {"agree": 1, "disagree": 0}, "mean_difference": 0.03, "mean_absolute_difference_as_percent_of_the_mean_size": 2.0, "mean_absolute_difference_in_changes_between_members_as_percent_of_their_mean_size": 26.7}, "RPBE against r²SCAN+rVV10": {"on_each_member's_sign": {"agree": 5, "disagree": 0}, "on_each_pair's_order": {"agree": 5, "disagree": 4, "too_close_to_tell": 1}, "mean_difference": -0.164, "mean_absolute_difference_as_percent_of_the_mean_size": 20.1, "mean_absolute_difference_in_changes_between_members_as_percent_of_their_mean_size": 324.3}}}, {"quantity": "the saddle's energy from the gas, in eV", "methods_and_checks": [{"for": ["Cp", "EtCp", "MeCp"], "about": "Plane-wave PAW DFT on slabs in the DFT code, with no zero-point terms. A learned potential proposed the structures, r²SCAN+rVV10 converged them, and any other method is a single point on those. This sort of step missed our check against measurements. Against 4 measured apparent activation energies, of silanes with silica's OH and of water with Al–CH₃, with zero-point terms added, r²SCAN+rVV10 was off by 0.27 eV on average (31% of their mean size), and too low in 2. On the same structures the error was 0.26 eV (30%) in HSE06-D3(BJ), 0.28 eV (33%) in rev-vdW-DF2, 0.48 eV (56%) in RPBE. Of 5 differences over 0.3 eV between those cases, r²SCAN+rVV10 had the right sign in 3, and was off by 0.45 eV (55%) on average. One reference was measured in supercritical CO₂, and one is our slope through two measured rates. No barrier of a metal precursor, or on a nitride, was checked. As a rough test of energies, one molecule's ligand exchanges in r²SCAN+rVV10 released this share of a whole cycle's measured heat, which includes the film's condensation: 72% for Al₂O₃. RPBE has no dispersion term, so can put a state that dispersion binds, as it does a large adsorbed molecule, far too high. The methods' agreement is therefore also counted without it. A value “on a cluster” is a hybrid's on the slab, corrected to the named method on a cluster that is cut from it, and so isn't independent of that hybrid's."}, {"for": ["acac", "iPr-amd"], "about": "Plane-wave PAW DFT on slabs in the DFT code, with no zero-point terms. A learned potential proposed the structures, r²SCAN+rVV10 converged them, and any other method is a single point on those. This sort of step missed our check against measurements. Against 4 measured apparent activation energies, of silanes with silica's OH and of water with Al–CH₃, with zero-point terms added, r²SCAN+rVV10 was off by 0.27 eV on average (31% of their mean size), and too low in 2. On the same structures the error was 0.26 eV (30%) in HSE06-D3(BJ), 0.28 eV (33%) in rev-vdW-DF2, 0.48 eV (56%) in RPBE. Of 5 differences over 0.3 eV between those cases, r²SCAN+rVV10 had the right sign in 3, and was off by 0.45 eV (55%) on average. One reference was measured in supercritical CO₂, and one is our slope through two measured rates. No barrier of a metal precursor, or on a nitride, was checked. As a rough test of energies, one molecule's ligand exchanges in r²SCAN+rVV10 released this share of a whole cycle's measured heat, which includes the film's condensation: 72% for Al₂O₃. RPBE has no dispersion term, so can put a state that dispersion binds, as it does a large adsorbed molecule, far too high. The methods' agreement is therefore also counted without it."}], "members": [{"member": "Cp", "note": "Its own record lists a doubt. Its path starts with a bond already parted, so its barrier may be only a later part's.", "r²SCAN+rVV10": 0.42, "HSE06-D3(BJ)": 0.41, "rev-vdW-DF2": 0.58, "RPBE": 1.64, "ωB97M-V on a cluster": 0.52}, {"member": "EtCp", "note": "Its own record lists a doubt.", "r²SCAN+rVV10": 0.37, "HSE06-D3(BJ)": 0.32, "rev-vdW-DF2": 0.53, "RPBE": 2.02, "ωB97M-V on a cluster": 0.42}, {"member": "MeCp", "note": "Its own record lists a doubt.", "r²SCAN+rVV10": 0.23, "HSE06-D3(BJ)": 0.47, "rev-vdW-DF2": 0.25, "RPBE": 1.41, "ωB97M-V on a cluster": 0.56}, {"member": "acac", "note": "Its own record lists a doubt.", "r²SCAN+rVV10": -0.92, "HSE06-D3(BJ)": -0.97, "rev-vdW-DF2": -0.6, "RPBE": 1.01, "ωB97M-V": -0.99}, {"member": "iPr-amd", "note": "Its own record lists a doubt.", "r²SCAN+rVV10": -1.04, "HSE06-D3(BJ)": -1.1, "rev-vdW-DF2": -0.78, "RPBE": 1.1, "ωB97M-V": -1.12}], "agreement": {"margin": 0.03, "all methods but RPBE and ωB97M-V on a cluster": {"on_each_member's_sign": {"agree": 5, "disagree": 0}, "on_each_pair's_order": {"agree": 8, "disagree": 2}}, "all methods": {"on_each_member's_sign": {"agree": 3, "disagree": 2}, "on_each_pair's_order": {"agree": 6, "disagree": 4}}, "HSE06-D3(BJ) against r²SCAN+rVV10": {"on_each_member's_sign": {"agree": 5, "disagree": 0}, "on_each_pair's_order": {"agree": 8, "disagree": 2}, "mean_difference": 0.014, "mean_absolute_difference_as_percent_of_the_mean_size": 13.8, "mean_absolute_difference_in_changes_between_members_as_percent_of_their_mean_size": 15.2}, "rev-vdW-DF2 against r²SCAN+rVV10": {"on_each_member's_sign": {"agree": 5, "disagree": 0}, "on_each_pair's_order": {"agree": 10, "disagree": 0}, "mean_difference": 0.184, "mean_absolute_difference_as_percent_of_the_mean_size": 30.9, "mean_absolute_difference_in_changes_between_members_as_percent_of_their_mean_size": 16.6}, "ωB97M-V against r²SCAN+rVV10": {"on_each_member's_sign": {"agree": 2, "disagree": 0}, "on_each_pair's_order": {"agree": 1, "disagree": 0}, "mean_difference": -0.075, "mean_absolute_difference_as_percent_of_the_mean_size": 7.7, "mean_absolute_difference_in_changes_between_members_as_percent_of_their_mean_size": 8.3}, "RPBE against r²SCAN+rVV10": {"on_each_member's_sign": {"agree": 3, "disagree": 2}, "on_each_pair's_order": {"agree": 8, "disagree": 2}, "mean_difference": 1.62, "mean_absolute_difference_as_percent_of_the_mean_size": 272.5, "mean_absolute_difference_in_changes_between_members_as_percent_of_their_mean_size": 62.5}, "ωB97M-V on a cluster against r²SCAN+rVV10": {"on_each_member's_sign": {"agree": 3, "disagree": 0}, "on_each_pair's_order": {"agree": 1, "disagree": 2}, "mean_difference": 0.16, "mean_absolute_difference_as_percent_of_the_mean_size": 47.1, "mean_absolute_difference_in_changes_between_members_as_percent_of_their_mean_size": 147.4}}}, {"quantity": "the adsorption energy, in eV", "methods_and_checks": [{"for": ["Cp", "EtCp", "MeCp"], "about": "Plane-wave PAW DFT on slabs in the DFT code, with no zero-point terms. A learned potential proposed the structures, r²SCAN+rVV10 converged them, and any other method is a single point on those. This sort of step missed our check against measurements. Against 4 measured apparent activation energies, of silanes with silica's OH and of water with Al–CH₃, with zero-point terms added, r²SCAN+rVV10 was off by 0.27 eV on average (31% of their mean size), and too low in 2. On the same structures the error was 0.26 eV (30%) in HSE06-D3(BJ), 0.28 eV (33%) in rev-vdW-DF2, 0.48 eV (56%) in RPBE. Of 5 differences over 0.3 eV between those cases, r²SCAN+rVV10 had the right sign in 3, and was off by 0.45 eV (55%) on average. One reference was measured in supercritical CO₂, and one is our slope through two measured rates. No barrier of a metal precursor, or on a nitride, was checked. As a rough test of energies, one molecule's ligand exchanges in r²SCAN+rVV10 released this share of a whole cycle's measured heat, which includes the film's condensation: 72% for Al₂O₃. RPBE has no dispersion term, so can put a state that dispersion binds, as it does a large adsorbed molecule, far too high. The methods' agreement is therefore also counted without it. A value “on a cluster” is a hybrid's on the slab, corrected to the named method on a cluster that is cut from it, and so isn't independent of that hybrid's."}, {"for": ["acac", "iPr-amd"], "about": "Plane-wave PAW DFT on slabs in the DFT code, with no zero-point terms. A learned potential proposed the structures, r²SCAN+rVV10 converged them, and any other method is a single point on those. This sort of step missed our check against measurements. Against 4 measured apparent activation energies, of silanes with silica's OH and of water with Al–CH₃, with zero-point terms added, r²SCAN+rVV10 was off by 0.27 eV on average (31% of their mean size), and too low in 2. On the same structures the error was 0.26 eV (30%) in HSE06-D3(BJ), 0.28 eV (33%) in rev-vdW-DF2, 0.48 eV (56%) in RPBE. Of 5 differences over 0.3 eV between those cases, r²SCAN+rVV10 had the right sign in 3, and was off by 0.45 eV (55%) on average. One reference was measured in supercritical CO₂, and one is our slope through two measured rates. No barrier of a metal precursor, or on a nitride, was checked. As a rough test of energies, one molecule's ligand exchanges in r²SCAN+rVV10 released this share of a whole cycle's measured heat, which includes the film's condensation: 72% for Al₂O₃. RPBE has no dispersion term, so can put a state that dispersion binds, as it does a large adsorbed molecule, far too high. The methods' agreement is therefore also counted without it."}], "members": [{"member": "Cp", "note": "Its own record lists a doubt. Its path starts with a bond already parted, so its barrier may be only a later part's.", "r²SCAN+rVV10": -0.74, "HSE06-D3(BJ)": -0.77, "rev-vdW-DF2": -0.63, "RPBE": 0.27, "ωB97M-V on a cluster": -0.76}, {"member": "EtCp", "note": "Its own record lists a doubt.", "r²SCAN+rVV10": -0.91, "HSE06-D3(BJ)": -0.96, "rev-vdW-DF2": -0.8, "RPBE": 0.23, "ωB97M-V on a cluster": -0.95}, {"member": "MeCp", "note": "Its own record lists a doubt.", "r²SCAN+rVV10": -0.84, "HSE06-D3(BJ)": -0.9, "rev-vdW-DF2": -0.72, "RPBE": 0.22, "ωB97M-V on a cluster": -0.91}, {"member": "acac", "note": "Its own record lists a doubt.", "r²SCAN+rVV10": -1.34, "HSE06-D3(BJ)": -1.38, "rev-vdW-DF2": -1.0, "RPBE": 0.53, "ωB97M-V": -1.47}, {"member": "iPr-amd", "note": "Its own record lists a doubt.", "r²SCAN+rVV10": -1.28, "rev-vdW-DF2": -1.58, "RPBE": 0.61}]}, {"quantity": "the reaction energy, in eV", "methods_and_checks": [{"for": ["Cp", "EtCp", "MeCp"], "about": "Plane-wave PAW DFT on slabs in the DFT code, with no zero-point terms. A learned potential proposed the structures, r²SCAN+rVV10 converged them, and any other method is a single point on those. This sort of step missed our check against measurements. Against 4 measured apparent activation energies, of silanes with silica's OH and of water with Al–CH₃, with zero-point terms added, r²SCAN+rVV10 was off by 0.27 eV on average (31% of their mean size), and too low in 2. On the same structures the error was 0.26 eV (30%) in HSE06-D3(BJ), 0.28 eV (33%) in rev-vdW-DF2, 0.48 eV (56%) in RPBE. Of 5 differences over 0.3 eV between those cases, r²SCAN+rVV10 had the right sign in 3, and was off by 0.45 eV (55%) on average. One reference was measured in supercritical CO₂, and one is our slope through two measured rates. No barrier of a metal precursor, or on a nitride, was checked. As a rough test of energies, one molecule's ligand exchanges in r²SCAN+rVV10 released this share of a whole cycle's measured heat, which includes the film's condensation: 72% for Al₂O₃. RPBE has no dispersion term, so can put a state that dispersion binds, as it does a large adsorbed molecule, far too high. The methods' agreement is therefore also counted without it. A value “on a cluster” is a hybrid's on the slab, corrected to the named method on a cluster that is cut from it, and so isn't independent of that hybrid's."}, {"for": ["acac", "iPr-amd"], "about": "Plane-wave PAW DFT on slabs in the DFT code, with no zero-point terms. A learned potential proposed the structures, r²SCAN+rVV10 converged them, and any other method is a single point on those. This sort of step missed our check against measurements. Against 4 measured apparent activation energies, of silanes with silica's OH and of water with Al–CH₃, with zero-point terms added, r²SCAN+rVV10 was off by 0.27 eV on average (31% of their mean size), and too low in 2. On the same structures the error was 0.26 eV (30%) in HSE06-D3(BJ), 0.28 eV (33%) in rev-vdW-DF2, 0.48 eV (56%) in RPBE. Of 5 differences over 0.3 eV between those cases, r²SCAN+rVV10 had the right sign in 3, and was off by 0.45 eV (55%) on average. One reference was measured in supercritical CO₂, and one is our slope through two measured rates. No barrier of a metal precursor, or on a nitride, was checked. As a rough test of energies, one molecule's ligand exchanges in r²SCAN+rVV10 released this share of a whole cycle's measured heat, which includes the film's condensation: 72% for Al₂O₃. RPBE has no dispersion term, so can put a state that dispersion binds, as it does a large adsorbed molecule, far too high. The methods' agreement is therefore also counted without it."}], "members": [{"member": "Cp", "note": "Its own record lists a doubt. Its path starts with a bond already parted, so its barrier may be only a later part's.", "r²SCAN+rVV10": 0.54, "HSE06-D3(BJ)": -0.01, "rev-vdW-DF2": 1.16, "RPBE": 1.13}, {"member": "EtCp", "note": "Its own record lists a doubt. In RPBE another of its products lies lower.", "r²SCAN+rVV10": 0.38, "HSE06-D3(BJ)": -0.2, "rev-vdW-DF2": 1.01, "RPBE": 1.1}, {"member": "MeCp", "note": "Its own record lists a doubt.", "r²SCAN+rVV10": 0.55, "HSE06-D3(BJ)": -0.01, "rev-vdW-DF2": 1.17, "RPBE": 1.09}, {"member": "acac", "note": "Its own record lists a doubt.", "r²SCAN+rVV10": -0.05, "HSE06-D3(BJ)": -0.16, "rev-vdW-DF2": -0.01, "RPBE": 0.39, "ωB97M-V": -0.12}, {"member": "iPr-amd", "note": "Its own record lists a doubt.", "r²SCAN+rVV10": -0.52, "HSE06-D3(BJ)": -0.58, "rev-vdW-DF2": -0.3, "RPBE": 0.38, "ωB97M-V": -0.62}], "agreement": {"margin": 0.03, "all methods but RPBE": {"on_each_member's_sign": {"agree": 1, "disagree": 1, "too_close_to_tell": 3}, "on_each_pair's_order": {"agree": 8, "disagree": 1, "too_close_to_tell": 1}}, "all methods": {"on_each_member's_sign": {"agree": 0, "disagree": 3, "too_close_to_tell": 2}, "on_each_pair's_order": {"agree": 5, "disagree": 1, "too_close_to_tell": 4}}, "HSE06-D3(BJ) against r²SCAN+rVV10": {"on_each_member's_sign": {"agree": 2, "disagree": 1, "too_close_to_tell": 2}, "on_each_pair's_order": {"agree": 8, "disagree": 1, "too_close_to_tell": 1}, "mean_difference": -0.372, "mean_absolute_difference_as_percent_of_the_mean_size": 91.2, "mean_absolute_difference_in_changes_between_members_as_percent_of_their_mean_size": 54.6}, "rev-vdW-DF2 against r²SCAN+rVV10": {"on_each_member's_sign": {"agree": 4, "disagree": 0, "too_close_to_tell": 1}, "on_each_pair's_order": {"agree": 9, "disagree": 0, "too_close_to_tell": 1}, "mean_difference": 0.426, "mean_absolute_difference_as_percent_of_the_mean_size": 104.4, "mean_absolute_difference_in_changes_between_members_as_percent_of_their_mean_size": 57.9}, "ωB97M-V against r²SCAN+rVV10": {"on_each_member's_sign": {"agree": 2, "disagree": 0}, "on_each_pair's_order": {"agree": 1, "disagree": 0}, "mean_difference": -0.085, "mean_absolute_difference_as_percent_of_the_mean_size": 29.8, "mean_absolute_difference_in_changes_between_members_as_percent_of_their_mean_size": 6.4}, "RPBE against r²SCAN+rVV10": {"on_each_member's_sign": {"agree": 3, "disagree": 2}, "on_each_pair's_order": {"agree": 6, "disagree": 0, "too_close_to_tell": 4}, "mean_difference": 0.638, "mean_absolute_difference_as_percent_of_the_mean_size": 156.4, "mean_absolute_difference_in_changes_between_members_as_percent_of_their_mean_size": 40.3}}}]}